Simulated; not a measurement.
{"formula": "BaZn2As2", "space_group": "I4/mmm", "property": "effective masses", "method": {"name": "HSE06 with spin–orbit coupling and without phonons, as the bare bands' conductivity masses, averaged over each edge's carriers at 300 K", "program": "dft"}, "notes": ["Coordinates of k are in the reciprocal axes of the conventional cell.", "The remaining notes are on the crystal's structure and ground state.", "A real form can lie above another if it is made at high pressure or temperature. DFT can also misrank two forms, as r²SCAN puts rutile above anatase, and hcp Co above bcc."], "caution": "Some of these results are doubtful; see the notes after them.", "structure": {"cell": {"a": 4.113, "c": 13.636}, "sites": [["Ba", "2a", 0, 0, 0], ["Zn", "4d", 0, 0.5, 0.25], ["As", "4e", 0, 0, 0.3617]], "relaxed_in": "r²SCAN", "starting_structure": "a calculated one from the Materials Project"}, "values": {"electron_mass_mₑ": 0.26, "electron_mass_in_the_lightest_direction_mₑ": 0.19, "electron_mass_in_the_heaviest_direction_mₑ": 1.2, "electron_density_of_states_mass_mₑ": 0.34, "effective_density_of_conduction_states_at_300_K_per_cm3": 5e+18, "hole_mass_mₑ": 0.28, "hole_mass_in_the_lightest_direction_mₑ": 0.13, "hole_mass_in_the_heaviest_direction_mₑ": 0.68, "hole_density_of_states_mass_mₑ": 0.33, "effective_density_of_valence_states_at_300_K_per_cm3": 4.8e+18}, "ground_state": {"method": "r²SCAN", "program": "dft", "energy_above_hull_meV_per_atom": 28, "magnetic_order": "none"}, "notes_on_the_results": {"notes": ["Electrons at 300 K, from the DFT code's levels in HSE06, with spin–orbit coupling. The sums are on a k-mesh of 30,976 points, which is filled where there are carriers. HSE06's levels were found at 50 distinct points, and give a gap of 0.27 eV. The electrons lie in one valley at the zone-boundary point k = (0, 0, 1).", "Over all their valleys, the conductivity mass is 0.19 mₑ in the ab plane and 1.17 along c, with a harmonic mean of 0.26. The density-of-states mass is 0.34 mₑ, and so the complexity factor is 1.5, which is that mass over the conductivity mass's harmonic mean in all three directions, both unrounded, to the power 3/2. Among the calculated states within 0.1 eV of the edge, the next band lies at least 0.89 eV higher at the same wavevector.", "By our limits, HSE06 was made self-consistent on a thinned k-mesh here. In our tests such a mesh left light masses up to 7% off where the direct gap was under 0.8 eV.", "Holes at 300 K, from the DFT code's levels in HSE06, with spin–orbit coupling. The sums are on a k-mesh of 32,400 points, which is filled where there are carriers. HSE06's levels were found at 66 distinct points, and give a gap of 0.27 eV. The holes lie in one valley at Γ.", "Over all their valleys, the conductivity mass is 0.68 mₑ in the ab plane and 0.13 along c, with a harmonic mean of 0.28. The density-of-states mass is 0.33 mₑ, and so the complexity factor is 1.3, which is that mass over the conductivity mass's harmonic mean in all three directions, both unrounded, to the power 3/2. Among the calculated states within 0.1 eV of the edge, the next band lies at least 0.18 eV lower at the same wavevector.", "The remaining notes are on the crystal's structure and ground state.", "The crystal lies 28 meV per atom above another structure of this formula, a measured one (COD 7221354) in space group Pnma.", "The ground state's bands, in r²SCAN, touch or overlap only slightly, and that functional can close a real gap."], "on_the_method": {"known_error": "We have no test on so narrow a gap, and in our tests on 15 crystals without moments and with gaps over 1 eV, HSE06's electron masses were typically 10% from the measured ones, while holes' are less sure."}}, "run_times": {"this_property": ["HSE06 single point with band energies, 2 runs (5 atoms, 147 k-points): 13 s (bands at 4 k-points) and 18 s (bands at 3 k-points) on 16 vCPUs (AMD EPYC).", "r²SCAN single point with band energies, 2 runs (5 atoms, 75 k-points, bands at 34 k-points): 4 to 5 s each on 4 vCPUs (AMD EPYC).", "HSE06+SOC single point with band energies, 22 runs (5 atoms, 75 k-points): from 46 s (bands at 3 k-points) to 88 s (bands at 14 k-points) on 16 vCPUs, summing to 23 min.", "Together these used 6.3 vCPU-hours."]}}